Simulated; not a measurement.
{"formula": "Co5PdPt2", "space_group": "I4/mmm", "property": "Bader charges", "method": {"name": "r²SCAN, with Bader's analysis of the density", "program": "our DFT code", "known_error": "In our tests on over 100 crystals, our DFT code's and VASP's mean charges of an element differed by 0.01 e in the median, and by about 0.3 e at most, in perchlorates, where our DFT code's match a calculation with all the electrons."}, "notes": ["Sites are numbered by element in the order of the structure's list, and are given only where an element's atoms differ by 0.05 e or more.", "A Bader charge is not an oxidation state: in a salt it's usually smaller, and in an alloy it also counts how the atoms share the space.", "Our own script averages the atoms' charges, and gives any maximum of the density on a bond between two like atoms of a non-metal or metalloid to those atoms.", "Electrons between the atoms, as in an electride, count as an atom's unless the density has a maximum there.", "The values leave out spin–orbit coupling.", "The remaining notes are on the crystal's structure and ground state.", "r²SCAN puts the magnetic metals Cr, Fe and Co too low in energy beside many of their compounds, so one that has been made can seem unstable, most of all where that element is among its competing phases.", "r²SCAN can give a metal moments that are too large, or that the real one lacks, and can choose the wrong order."], "values": {"mean_charges_e": {"Co": 0.38, "Pd": -0.29, "Pt": -0.82}, "charges_of_unlike_sites_e": {"Co1": 0.3, "Co2": 0.4}, "mean_basin_volumes_Å3": {"Co": 10.6, "Pd": 14.2, "Pt": 17.3}}, "structure": {"cell": {"a": 5.258, "c": 7.349}, "sites": [["Co", "2a", 0, 0, 0], ["Co", "8f", 0.25, 0.25, 0.25], ["Pd", "2b", 0, 0, 0.5], ["Pt", "4c", 0, 0.5, 0]], "relaxed_in": "r²SCAN", "starting_structure": "a calculated one from the Alexandria database"}, "ground_state": {"method": "r²SCAN", "program": "our DFT code", "energy_above_hull_meV_per_atom": 72, "magnetic_order": "ferromagnetic"}, "notes_on_the_results": {"notes": ["The remaining notes are on the crystal's structure and ground state.", "The search of magnetic orders also led to another form, with space group I4mm and 12.76 Å³ per atom, which is 3 meV per atom lower."]}, "run_times": {"this_property": ["Our DFT code, r²SCAN single point with Bader charges (8 atoms, 10×10×10 k-mesh, spin-polarised): 3.6 min on 4 vCPUs (Intel Xeon)."]}}